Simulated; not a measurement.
{"formula": "La2OSe2", "space_group": "Pnma", "property": "lattice thermal conductivity", "of": {"temperature_K": 300}, "method": {"name": "the phonons' Boltzmann equation with three-phonon, four-phonon and isotope scattering, and wave-like tunnelling between branches, on forces from r²SCAN+rVV10", "program": "The DFT code, phono3py 4.13 and FourPhonon 1.3, with our own scripts for the force constants", "known_error": "In our test of r²SCAN near 300 K on 44 crystals that are bonded in three dimensions, it lay typically 13% above single crystals' measured values and 50% above polycrystals', and one in ten was off by a factor of 2."}, "notes": ["The crystal is taken as perfectly ordered, and any mixing of its elements on one kind of site, as in a solid solution, would usually lower the conductivity, and greatly if their masses differ widely.", "The conductivity is a mean over directions, for the perfect lattice as it is at 0 K, whether or not that survives to this temperature.", "The force constants were fitted to the forces in 70 randomly displaced supercells, with Born charges found by perturbation theory with r²SCAN.", "The strongest bonds set the cubic forces' share, which says little of a loosely held atom.", "The carriers' medians are weighted by the heat that each mode carries, and that of the free path needn't be the product of the other two. These medians follow whichever modes still carry the heat, so more scattering can raise them.", "The carriers' speed along a direction is only its part that way, and the figures that name no direction are of the mean.", "Branches are counted from the lowest at each wavevector.", "The phonons' mesh has 405 wavevectors, and a listed mode's share of the heat is that of all its equivalent wavevectors together. The modes nearest Γ also stand for the longer waves that the mesh misses, so their shares, and those of the lowest frequencies, depend on the mesh.", "Tunnelling between branches is in the conductivity, and is left out of the shares of the heat and of the medians.", "An element's sites are numbered in the order in which the structure lists them.", "Wavevectors q are in the reciprocal axes of the conventional cell.", "The remaining notes are on the crystal's structure and ground state.", "The gap in r²SCAN+rVV10 is typically 20 to 30% too narrow, by our tests."], "caution": "The crystal's structure or ground state is in some doubt; see the notes after the results.", "values": {"conductivity_W_per_m_K": 2.3, "conductivity_by_axis_W_per_m_K": {"a": 0.98, "b": 3.7, "c": 2.3}, "isotopically_pure_conductivity_W_per_m_K": 2.3, "conductivity_in_100_nm_grains_W_per_m_K": 1.7, "conductivity_by_axis_within_one_100_nm_grain_W_per_m_K": {"a": 0.69, "b": 2.8, "c": 1.5}, "frequency_below_which_heat_is_carried_in_100_nm_grains_cm-1": {"50%": 52, "90%": 148}, "percent_of_heat_by_the_lowest_three_branches_in_100_nm_grains": 36, "lattice_thermal_diffusivity_mm2_per_s": 1.5, "isochoric_heat_capacity_MJ_per_m3_K": 1.54, "heat_carriers": {"median_free_path_nm": 21, "median_speed_km_per_s": 1.9, "median_lifetime_ps": 11, "percent_of_heat_capacity_that_carries_half_the_heat": 1.3}, "heat_carriers_along_the_best_direction": {"median_speed_km_per_s": 1.6, "median_lifetime_ps": 8.2, "percent_of_heat_capacity_that_carries_half_the_heat": 1.4}, "heat_carriers_along_the_worst_direction": {"median_speed_km_per_s": 1.1, "median_lifetime_ps": 23, "percent_of_heat_capacity_that_carries_half_the_heat": 0.23}, "frequency_below_which_heat_is_carried_cm-1": {"50%": 39, "90%": 114}, "percent_of_heat_by_frequency_cm-1": {"0 to 20": 17, "20 to 40": 34, "40 to 60": 17, "60 to 80": 12, "80 to 100": 7, "100 to 120": 3, "120 to 140": 2, "140 to 160": 3, "160 to 180": 1, "over 180": 4}, "percent_of_heat_by_branch": {"1": 17, "2": 16, "3": 16, "4": 6, "5": 9, "6": 5, "7 to 60": 30}, "modes_that_carry_the_most_heat": [{"branch": 3, "at": "q = (0, 0, 1/9)", "equivalent_wavevectors": 2, "frequency_cm-1": 23, "speed_km_per_s": 4.4, "lifetime_ps": 78, "percent_of_heat": 4.4}, {"branch": 3, "at": "q = (0, 1/15, 0)", "equivalent_wavevectors": 2, "frequency_cm-1": 24, "speed_km_per_s": 4.5, "lifetime_ps": 59, "percent_of_heat": 3.7}, {"branch": 2, "at": "q = (0, 1/15, 1/9)", "equivalent_wavevectors": 4, "frequency_cm-1": 19, "speed_km_per_s": 2.5, "lifetime_ps": 97, "percent_of_heat": 3.3}, {"branch": 2, "at": "q = (1/3, 1/15, 1/9)", "equivalent_wavevectors": 8, "frequency_cm-1": 22, "speed_km_per_s": 2.3, "lifetime_ps": 42, "percent_of_heat": 2.4}, {"branch": 5, "at": "q = (1/3, 1/15, 0)", "equivalent_wavevectors": 4, "frequency_cm-1": 31, "speed_km_per_s": 3.5, "lifetime_ps": 26, "percent_of_heat": 2.1}, {"branch": 1, "at": "q = (0, 1/15, 0)", "equivalent_wavevectors": 2, "frequency_cm-1": 9, "speed_km_per_s": 2.0, "lifetime_ps": 160, "percent_of_heat": 2.0}, {"branch": 1, "at": "q = (1/3, 0, 0)", "equivalent_wavevectors": 2, "frequency_cm-1": 11, "speed_km_per_s": 1.5, "lifetime_ps": 170, "percent_of_heat": 1.8}, {"branch": 5, "at": "q = (1/3, 1/15, 1/9)", "equivalent_wavevectors": 8, "frequency_cm-1": 36, "speed_km_per_s": 3.1, "lifetime_ps": 14, "percent_of_heat": 1.6}], "heat_capacity_weighted_anharmonic_linewidth_percent_of_frequency": 1.9, "cubic_forces_at_classical_thermal_displacements_percent_of_harmonic": 16, "four_phonon_percent_of_heat_carrying_phonons_scattering": 6, "tunnelling_percent_of_conductivity": 7}, "structure": {"cell": {"a": 16.381, "b": 4.173, "c": 7.355}, "sites": [["La", "4c", 0.0367, 0.25, 0.2003], ["La", "4c", 0.1686, 0.25, 0.7588], ["O", "4c", 0.0329, 0.25, 0.8697], ["Se", "4c", 0.3265, 0.25, 0.5463], ["Se", "4c", 0.3953, 0.25, 0.008]], "relaxed_in": "r²SCAN+rVV10", "starting_structure": "a calculated one from the Alexandria database"}, "ground_state": {"method": "r²SCAN+rVV10", "program": "dft", "energy_above_hull_meV_per_atom": 5, "magnetic_order": "none"}, "notes_on_the_results": {"notes": ["The conductivity would be 6% higher without four-phonon scattering, and 2% lower in the relaxation-time approximation.", "Our own correction for the longest sound waves, which phono3py's mesh samples poorly, gives 11% of the conductivity.", "The grains' walls are taken to scatter every phonon. The conductivity in grains includes 0.16 W/(m K) of tunnelling, which was calculated again with the walls' scattering added to the modes' widths. The values by axis within one grain include tunnelling.", "Tunnelling isn't calculated again for the mean values without four-phonon scattering and with one isotope of each element, but is held at 0.15 W/(m K).", "By the fitted force constants, the lowest optical mode at Γ is 23 cm⁻¹, moving the atoms mostly along b, with 65% of its kinetic energy on La (33% on La1 and 32% on La2) and 32% on Se (17% on Se1 and 15% on Se2); and the lowest mode of the waves that double the cell, at q = (1/2, 0, 0), is 16 cm⁻¹, moving the atoms mostly along b, with 63% of its kinetic energy on La (32% on La1 and 31% on La2) and 34% on Se (17% on Se1 and 16% on Se2). Under 40 cm⁻¹ the fit can be off by tens of cm⁻¹, and can hide a weak instability. A mode can be low because its atoms are heavy, so these shares needn't show which atom is held most loosely.", "A separate calculation of its harmonic spectrum, by frozen waves, found no imaginary mode at its own wavevectors.", "The remaining notes are on the crystal's structure and ground state.", "Another structure of this formula, one from the Materials Project in space group P2_1/c, lies 5 meV per atom below the crystal."]}, "run_times": {"this_property": ["Drawing of randomly displaced supercells: 2 s on 4 vCPUs (Intel Xeon).", "r²SCAN+rVV10 single point, 74 runs: from 12 s (80 atoms, 2 k-points) to 40 s (100 atoms, 4 k-points) on 16 vCPUs (AMD EPYC), summing to 27 min.", "r²SCAN DFPT permittivity and Born charges with their ground state (20 atoms, 30 k-points, further k-points of its own for the field's response): 58 s on 16 vCPUs (AMD EPYC).", "phono3py and FourPhonon, phonon Boltzmann transport with three-phonon scattering and randomly sampled four-phonon processes, after a fit of force constants to given forces (20 atoms, 405 three-phonon q-points): 3.9 min on 16 vCPUs (AMD EPYC).", "Together these used 8.6 vCPU-hours."]}}